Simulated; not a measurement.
{"material": "amorphous MgAl₂O₄", "defect": "Zr in place of Al", "method": "These results are calculated by density functional theory, in the hybrid HSE06 unless a key names another functional. The film is modelled by 6 periodic cells, with no surface, which were chosen from 8 for a low energy and a wide gap. First the learned potential PET-MAD-S 1.6 quenched them from the melt at about 60 K/ps, with springs to keep hot anions from pairing. r²SCAN then aged each by keeping whichever of over 100 local disturbances lowered it, and r²SCAN+rVV10 relaxed it to zero stress. Plain r²SCAN then relaxed its atoms once more. Each site is a random Al atom of a cell. The film only relaxes about the defect, and isn't melted or annealed with it, so an impurity that was there during growth may be bonded otherwise. Our plane-wave PAW DFT code relaxed each charge at fixed volume and spin, first in r²SCAN (500 eV) from distorted starts and from the neighbouring charges' structures, and then in HSE06 (450 eV) from the best of those, at the k-point (¼, ¼, ¼), with Γ too for the band edges. Spin–orbit coupling and zero-point motion are left out. Charged cells have Kumagai and Oba's correction, and vertical levels that of Gake et al., both in our own code, with the film's dielectric constants from perturbation theory in r²SCAN, at Γ in one to three of its cells.", "known_error": "In our tests, mostly on vacancies, H and main-group guests in oxides and nitrides, a site's thermodynamic level in HSE06 moved by 0.05 eV in VASP at the same structures (root mean square), by 0.2 in a cell four times as large, and by 0.2 with 60% more starts, which moved a mean of six sites by 0.1. Most hardly moved, and a few by 1 eV or more. Those starts moved HSE06's vertical levels by 0.4 eV, and formation energies in both HSE06 and r²SCAN by 0.2, apart from two sites in Si₃N₄. Where we compared them, HSE06's gaps of such cells lay from about 1.5 eV under measured ones (SiO₂ and AlN) to about 1 over (Nb₂O₅), so whether a level near an edge is in a real film's gap isn't settled.", "check_against_measurements": "In HSE06, eleven vertical levels in amorphous oxides were 0.9 eV from measured absorption, photoemission and detrapping energies (root mean square), which misses our bar of 0.6, though an absorption also has the attraction that these leave out. The error in a change was 1.2 eV, against 2.1 for predicting none. HSE06's thermodynamic levels in two silicate glasses failed against redox potentials in melts: under 80% of pairs were in order, and changes were worse than predicting none. A melt compensates each charge and these cells don't, and the errors follow the defect's charge, by about 1 eV for each unit.", "definitions": "A level is the Fermi level at which two relaxed charges are equal in energy, whatever barrier lies between them. A vertical level keeps the atoms of its first charge, and has no attraction between electron and hole. Each method's edges are its own highest filled and lowest empty levels of the same cell with nothing added. They can be tail states, and they and the film's own traps can lie on the miscoordinated atoms that a fast quench leaves. U is the level at which a charge gains an electron less that at which it loses one. It is given only at sites where every carrier is on or beside the defect, and the spin on the Zr changes in both steps with no bond between anions made or broken, so its mean needn't be the difference of the mean levels. A carrier counts as spread if under about half of it lies in a sphere of 15 atoms' volume. So small a cell can't hold a shallow, hydrogen-like state. A state with no unpaired electron is spin-restricted. Each method has its own state of each charge, which is the lowest that it found, except that one with a spread carrier has to be 0.7 eV lower to count, and one with a carrier trapped elsewhere 0.5 eV. Charges that weren't tried can be lower, as the film itself can trap further carriers. A bond is any contact within 0.45 Å of the covalent radii's sum that no third atom bridges at over 80°. Formation energies have the Fermi level at the method's own valence edge, and exchange atoms with ω-Zr and fcc Al. They leave out what the glass itself gained, where undoing the defect shows a gain. If the Zr held all the change, its formal valence would be the charge plus 3.", "charges_tried": ["+1", "0", "−1"], "sites": 6, "levels": [{"charges": "+1/0", "above_valence_edge_in_hse06_ev": {"mean": 5.15, "standard_deviation": 0.24, "sites": 6}, "below_conduction_edge_in_hse06_ev": {"mean": 0.02, "standard_deviation": 0.27, "sites": 6}, "above_valence_edge_by_site_in_hse06_ev": [5.11, 5.34, 4.78, 4.97, 5.38, 5.34], "above_valence_edge_in_r2scan_ev": {"mean": 4.23, "standard_deviation": 0.24, "sites": 6}, "notes_on_hse06": ["At 2 of the 6 sites it lies above the conduction edge, so charge 0 is at best metastable.", "At 1 of the 6 sites the spin changes on the atoms beside the Zr, and hardly on the Zr itself."]}, {"charges": "0/−1", "above_valence_edge_in_hse06_ev": {"mean": 4.45, "standard_deviation": 0.62, "sites": 6}, "below_conduction_edge_in_hse06_ev": {"mean": 0.73, "standard_deviation": 0.65, "sites": 6}, "above_valence_edge_by_site_in_hse06_ev": [5.27, 3.77, 4.68, 4.66, 3.64, 4.67], "above_valence_edge_where_all_carriers_are_on_or_beside_the_defect_in_hse06_ev": {"mean": 4.4, "standard_deviation": 0.68, "sites": 5}, "above_valence_edge_in_r2scan_ev": {"mean": 3.63, "standard_deviation": 0.61, "sites": 6}, "notes_on_hse06": ["At 1 of the 6 sites the spin changes on the atoms beside the Zr, and hardly on the Zr itself.", "At 1 of the 6 sites neither charge is the lowest anywhere in the gap.", "At 1 of the 6 sites a carrier lies mainly on the film's atoms beyond the defect's first neighbours at charge −1, in a trap that the film has anyway or that the defect made."]}, {"charges": "+1/−1", "above_valence_edge_in_hse06_ev": {"mean": 4.8, "standard_deviation": 0.26, "sites": 6}, "below_conduction_edge_in_hse06_ev": {"mean": 0.37, "standard_deviation": 0.3, "sites": 6}, "above_valence_edge_by_site_in_hse06_ev": [5.19, 4.55, 4.73, 4.81, 4.51, 5.01], "above_valence_edge_where_all_carriers_are_on_or_beside_the_defect_in_hse06_ev": {"mean": 4.76, "standard_deviation": 0.27, "sites": 5}, "above_valence_edge_in_r2scan_ev": {"mean": 3.93, "standard_deviation": 0.27, "sites": 6}, "notes_on_hse06": ["At 1 of the 6 sites it lies above the conduction edge, so charge −1 is at best metastable.", "At 1 of the 6 sites a carrier lies mainly on the film's atoms beyond the defect's first neighbours at charge −1, in a trap that the film has anyway or that the defect made."]}], "vertical_levels": [{"from_charge": "0", "to_charge": "+1", "above_valence_edge_in_hse06_ev": {"mean": 2.96, "standard_deviation": 0.91, "sites": 6}, "below_conduction_edge_in_hse06_ev": {"mean": 2.22, "standard_deviation": 0.89, "sites": 6}, "above_valence_edge_by_site_in_hse06_ev": [3.45, 3.56, 3.05, 3.16, 1.13, 3.39]}, {"from_charge": "0", "to_charge": "−1", "above_valence_edge_in_hse06_ev": {"mean": 5.0, "sites": 1}, "below_conduction_edge_in_hse06_ev": {"mean": 0.14, "sites": 1}, "above_valence_edge_by_site_in_hse06_ev": [null, null, null, null, 5.0, null], "notes_on_hse06": ["At 5 of the 6 sites there is no value, as a carrier lay away from the defect, the orbital nearest the gap wasn't the defect's, the changed state wasn't found on it, or a calculation failed. The mean leaves such sites out."]}, {"from_charge": "−1", "to_charge": "0", "above_valence_edge_in_hse06_ev": {"mean": 2.44, "standard_deviation": 0.3, "sites": 3}, "below_conduction_edge_in_hse06_ev": {"mean": 2.77, "standard_deviation": 0.38, "sites": 3}, "above_valence_edge_by_site_in_hse06_ev": [null, 2.26, 2.79, null, 2.28, null], "notes_on_hse06": ["At 3 of the 6 sites there is no value, as a carrier lay away from the defect, the orbital nearest the gap wasn't the defect's, the changed state wasn't found on it, or a calculation failed. The mean leaves such sites out."]}], "u_by_charge_in_hse06_ev": {"0": {"mean": -0.45, "standard_deviation": 0.76, "sites": 4}}, "states_in_hse06": [{"charge": "+1", "sites_where_it_is_the_lowest_of_the_charges_tried_somewhere_in_the_gap": 6, "sites_by_unpaired_electrons": {"0": 6}, "bonds_of_the_added_Zr": {"O": {"mean_number": 5.2, "mean_length_angstrom": 2.05}}, "formation_energy_in_r2scan_ev": {"mean": -2.39, "standard_deviation": 0.53, "sites": 6}}, {"charge": "0", "sites_by_where_its_carriers_lie": {"on or beside the defect": 6}, "sites_where_it_is_the_lowest_of_the_charges_tried_somewhere_in_the_gap": 1, "sites_by_unpaired_electrons": {"1": 6}, "sites_by_element_with_most_spin": {"Zr": 5, "Al": 1}, "spin_on_the_added_Zr_where_the_state_has_unpaired_electrons": {"mean": 0.47, "standard_deviation": 0.18, "sites": 6}, "bonds_of_the_added_Zr": {"O": {"mean_number": 5.3, "mean_length_angstrom": 2.16}, "Al": {"mean_number": 0.2, "mean_length_angstrom": 3.2}}, "formation_energy_in_r2scan_ev": {"mean": 1.83, "standard_deviation": 0.51, "sites": 6}}, {"charge": "−1", "sites_by_where_its_carriers_lie": {"on or beside the defect": 5, "some trapped elsewhere in the film": 1}, "sites_where_it_is_the_lowest_of_the_charges_tried_somewhere_in_the_gap": 5, "sites_by_unpaired_electrons": {"0": 6}, "the_guests_spin_and_bonds_are_of": "the 5 of these sites with no carrier elsewhere", "bonds_of_the_added_Zr": {"O": {"mean_number": 5.2, "mean_length_angstrom": 2.16}, "Al": {"mean_number": 0.6, "mean_length_angstrom": 2.88}}, "formation_energy_in_r2scan_ev": {"mean": 5.47, "standard_deviation": 0.74, "sites": 6}}], "film": {"cells": 6, "atoms_in_a_cell": {"Al": 30, "Mg": 15, "O": 60}, "atoms_of_all_its_cells_by_number_of_bonds_in_r2scan": {"Al": {"4": 115, "5": 57, "6": 8}, "Mg": {"4": 20, "5": 57, "6": 13}, "O": {"2": 4, "3": 202, "4": 148, "5": 6}}, "density_in_r2scan_rvv10_g_per_cm3": 3.08, "static_dielectric_constant_in_r2scan": 8.49, "electronic_dielectric_constant_in_r2scan": 2.8, "gap_in_hse06_ev": 5.17, "gap_in_r2scan_ev": 4.1, "cells_found_to_trap_one_hole_stably_with_nothing_added_in_hse06": "6 of 6", "level_of_that_hole_above_valence_edge_in_hse06_ev": {"mean": 0.69, "standard_deviation": 0.19, "sites": 6}, "cells_found_to_trap_one_electron_stably_with_nothing_added_in_hse06": "1 of 6"}, "run_times": ["a batch of r²SCAN relaxations in our DFT code, 88 runs (105 atoms): 10 to 388 s each on 16 vCPUs (AMD EPYC).", "a batch of r²SCAN single points in our DFT code, 6 runs (105 atoms): 8 to 11 s each on 16 vCPUs (AMD EPYC).", "a batch of HSE06 relaxations in our DFT code, 34 runs (105 atoms): 50 to 951 s each on 16 vCPUs (AMD EPYC).", "a batch of HSE06 single points in our DFT code, 12 runs (105 atoms): 19 to 277 s each on 16 vCPUs (AMD EPYC)."]}